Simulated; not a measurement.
{"formula": "InCrBr3", "space_group": "P2_1/c", "property": "relaxed structure and formation energy", "method": {"name": "r²SCAN+U+rVV10 (U = 1 eV on Cr)", "program": "dft", "known_error": "On oxides and halides with a U in our tests, it missed measured formation enthalpies by 0.03 eV per atom and volumes by 2% on average. Its competing phases and elements may have used any of our builds. Put on one zero, their energies agreed within 0.13 meV per atom in nine of ten, but about one magnetic run in fifty ended in another state."}, "notes": ["The hull is built from a list of measured and predicted phases of these elements, in the same method. Most of those were relaxed by a learned potential and then loosely by DFT, which in a few left the potential's cell as it was.", "The energies of the metals with a U, and of O₂, F₂ and Cl₂, each have a shift that is fitted to measured formation enthalpies.", "A label such as Br1 counts that element's sites, in the structure's order.", "The formation energy is relative to fcc In, Cr's fitted energy and solid Br₂.", "Its gap is called direct or indirect in the zone of the magnetic cell, which is twice as large as the crystal's primitive cell and folds its bands.", "In our tests on five chlorides and bromides, the gap in r²SCAN with a U was up to 1.5 eV too narrow.", "r²SCAN+U+rVV10 can choose the wrong magnetic order, or give one to a crystal that really has none."], "caution": "Some of these results are doubtful; see the notes after them.", "values": {"formation_energy_eV_per_atom": -0.872, "energy_above_hull_meV_per_atom": 3, "band_gap_eV": 1.4, "gap_is_direct": false, "least_direct_gap_eV": 1.41, "density_g_per_cm3": 4.77, "volume_Å3_per_atom": 28.28, "magnetic_order": "antiferromagnetic", "kind_of_order_is_decided_in_this_method": true, "net_moment_μB_per_formula_unit": 0.0, "dimensions_of_bonding": 3, "is_polar": false, "nearest_neighbours_Å": {"Cr–Br": 2.53, "In–Br": 3.14}, "neighbours": {"In": "8 Br at 3.14 to 3.65 Å [1 more Br at 4.13 Å]", "Cr": "6 Br (4 at 2.53 to 2.58 and 2 at 2.92 to 3.08 Å) [CrBr₆ octahedron, uneven bonds, angles 84 to 97°]", "Br1": "3 Cr (1 at 2.57, 1 at 2.58 and 1 at 3.08 Å, the nearest two 94° apart) and 1 In at 3.46 Å", "Br2": "1 Cr at 2.53 Å and 4 In at 3.14 to 3.65 Å", "Br3": "2 Cr at 2.55 and 2.92 Å (97° apart) and 3 In (1 at 3.24, 1 at 3.38 and 1 at 3.42 Å)"}, "shortest_distances_of_other_pairs_Å": {"Cr–Cr": 3.75}, "lowest_mixture_of_other_formulas": [{"formula": "CrBr2", "space_group": "C2/m", "share_of_atoms": 0.6, "formation_energy_eV_per_atom": -0.964, "structure_is_from": "the Materials Project"}, {"formula": "InBr", "space_group": "Cmcm", "share_of_atoms": 0.4, "formation_energy_eV_per_atom": -0.741, "structure_is_from": "the Materials Project"}], "energy_above_that_mixture_meV_per_atom": 3}, "structure": {"cell": {"a": 4.093, "b": 14.854, "c": 9.329, "beta": 94.19}, "sites": [["In", "4e", 0.2374, 0.169, 0.4625], ["Cr", "4e", 0.2395, 0.5512, 0.6588], ["Br", "4e", 0.208, 0.1027, 0.0321], ["Br", "4e", 0.2578, 0.7051, 0.7744], ["Br", "4e", 0.2925, 0.5064, 0.1702]], "relaxed_in": "r²SCAN+U+rVV10 (U = 1 eV on Cr)", "before_relaxation": {"source": "a calculated one from the Materials Project", "space_group": "P2_1/c", "cell": {"a": 4.296, "b": 15.155, "c": 9.532, "beta": 96.14}, "sites": [["In", "4e", 0.2429, 0.165, 0.465], ["Cr", "4e", 0.2313, 0.5485, 0.6598], ["Br", "4e", 0.1999, 0.0993, 0.0293], ["Br", "4e", 0.2522, 0.6982, 0.774], ["Br", "4e", 0.3075, 0.5075, 0.1741]]}}, "notes_on_the_results": {"notes": ["DFT reaches this structure both by itself and after a learned potential has taken the relaxation's first steps. No distortion of lower symmetry was looked for, except any that an order of spins or orbitals brings, so the crystal may be unstable against one.", "Through its 8 Br, In shares faces with 2 In, edges with 4 In and 5 Cr, and corners with 4 In and 3 Cr. Through its 6 Br, Cr shares edges with 5 In and 4 Cr, and corners with 3 In.", "Another structure of this formula, one built by analogy with a form of MnInBr₃, in space group Pnma, lies 10 meV per atom above the crystal.", "Occupations of the d shells' natural orbitals, out of 1 for each spin, with U = 1 eV on Cr: Cr, majority 0.99 × 3, 0.98, 0.32 and minority 0.18, 0.08, 0.05, 0.04, 0.03.", "The electrons with a U may settle in several states, and this is the lowest that a search found in this cell."]}, "run_times": {"relaxation_and_ground_state": ["r²SCAN+U+rVV10 single point, 21 runs (spin-polarised): from 9 s (20 atoms, 16 k-points, light settings) to 29 s (40 atoms, 10 k-points, light settings) on 16 vCPUs (AMD EPYC), summing to 5.3 min.", "r²SCAN+U+rVV10 search for the lowest filling of the orbitals, 2 runs (20 atoms, 6 k-points, spin-polarised, light settings): 34 to 37 s each on 4 vCPUs (AMD EPYC).", "r²SCAN+U+rVV10 search for the lowest filling of the orbitals (40 atoms, 4 k-points, spin-polarised, light settings): 48 s on 16 vCPUs (AMD EPYC).", "r²SCAN+U+rVV10 relaxation, 6 runs (spin-polarised): from 20 s (20 atoms, 12 k-points, 6 steps) to 1.9 min (20 atoms, 80 k-points, 5 steps) on 16 vCPUs (AMD EPYC), summing to 5.0 min.", "r²SCAN+U+rVV10 single point with band energies, 3 runs (40 atoms, 40 k-points, spin-polarised): from 39 s (bands at 10 k-points) to 86 s (bands at 34 k-points) on 16 vCPUs (AMD EPYC), summing to 2.9 min.", "Together these used 3.8 vCPU-hours."]}}